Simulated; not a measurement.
{"formula": "Ta4ZnSiC2", "space_group": "P-6m2", "property": "Bader charges", "method": {"name": "r²SCAN, with Bader's analysis of the density", "program": "our DFT code", "known_error": "In our tests on over 100 crystals, our DFT code's and VASP's mean charges of an element differed by 0.01 e in the median, and by about 0.3 e at most, in perchlorates, where our DFT code's match a calculation with all the electrons."}, "notes": ["Sites are numbered by element in the order of the structure's list, and are given only where an element's atoms differ by 0.05 e or more.", "A Bader charge is not an oxidation state: in a salt it's usually smaller, and in an alloy it also counts how the atoms share the space.", "Our own script averages the atoms' charges, and gives any maximum of the density on a bond between two like atoms of a non-metal or metalloid to those atoms.", "Electrons between the atoms, as in an electride, count as an atom's unless the density has a maximum there.", "The values leave out spin–orbit coupling."], "structure": {"cell": {"a": 3.175, "c": 12.829}, "sites": [["Ta", "2g", 0, 0, 0.3537], ["Ta", "2h", "1/3", "2/3", 0.1677], ["Zn", "1a", 0, 0, 0], ["Si", "1d", "1/3", "2/3", 0.5], ["C", "2i", "2/3", "1/3", 0.2579]], "relaxed_in": "r²SCAN", "starting_structure": "a calculated one from the Open Quantum Materials Database"}, "values": {"mean_charges_e": {"Ta": 1.42, "Zn": -0.65, "Si": -0.99, "C": -2.02}, "charges_of_unlike_sites_e": {"Ta1": 1.46, "Ta2": 1.37}, "mean_basin_volumes_Å3": {"Ta": 13.4, "Zn": 18.2, "Si": 17.6, "C": 11.2}}, "ground_state": {"method": "r²SCAN", "program": "our DFT code", "energy_above_hull_meV_per_atom": 120, "magnetic_order": "none"}, "run_times": {"this_property": ["Our DFT code, r²SCAN single point with Bader charges (8 atoms, 1,024 k-points): 37 s on 4 vCPUs (Intel Xeon)."]}}